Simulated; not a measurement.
{"material": "P6₃/mmc NiSb(10-11) on P4₂/ncm AuBr(001)", "family": "metals on semiconductors and insulators", "design": {"substrate": "AuBr", "film": "NiSb", "fit": 1}, "method": "One abrupt interface between two stoichiometric slabs in vacuum, at 0 K, with the film strained to the substrate. Indices are on the axes of each space group's standard setting. Each crystal was relaxed beforehand in r²SCAN+rVV10 in VASP. The learned potential PET-MAD ranked its faces and endings, and with D3 chose the arrangement, and but for magnetic metals and some other magnets set the film's thinning and inner displacements and each slab's far face, which DFT holds as they are. r²SCAN+rVV10 in our DFT code (PAW, 480 eV, dipole correction) relaxed up to 6 Å on each side of the interface, and the same atoms of each slab alone, for up to three pairs of endings. The values are those of the pair with the highest work of separation less the cost of its two cuts, which is the potential's less what the bare slabs gain in DFT. Band edges are those of the unstrained bulk crystals in HSE06, plus any spin–orbit shift from r²SCAN in VASP, lined up by the atoms' potentials in each slab's middle, and followed to the interface along any field there.", "check_against_measurements": {"summary": "The barriers were compared with published measurements on 249 pairs, whatever face was measured and with a pair's two barriers related by its measured gap, and were 0.45 eV off for electrons and 0.53 for holes (root mean square), with the largest misses on wide gaps. Their differences between two substrates under one metal beat predicting none, though for electrons only narrowly without the gaps of over 5 eV, but those between two metals on one substrate didn't: they were 0.44 eV off against 0.38, though 70% of those measured at 0.2 eV or more had the right sign. The works were compared with those of 62 pairs, mostly from liquid drops on ceramics or glass and then raised by 28% (the median by which the solid metals' calculated surface energies exceed their liquids' measured surface tensions), and were 0.76 J/m² too high on average, most of all on nitrides, SiC and diamond, and their differences were worse than predicting none (1.04 against 0.54 J/m²). The dipole is unchecked. Where two metals' barriers were calculated to differ by 0.65 eV or more, the measured difference was typically a third of that, so a ranking of metals is the calculation's, and may not hold in real contacts. The 25 electron barriers that were calculated at 0.6 eV or less, with 1.5 eV or more for holes, were 0.5 eV too low on average. About a fifth of the library was added after this comparison: most of its magnets, ordered alloys and semimetals, every crystal of over 24 atoms, and those with Pr, Nd or a noble gas. Eleven electron barriers with those metals, seven of them Cr's, were then 0.77 eV off, or 0.43 without Cr on BN, which was 2.2 eV too low. Three more were stopped unfinished.", "properties": {"electron barrier": {"bar": "missed, with an error in a change of substrate of 0.63 eV, against a bar of 0.40 and 1.31 for predicting no change", "least_change_taken_as_resolved": "0.65 eV"}, "hole barrier": {"bar": "missed, with an error in a change of substrate of 0.80 eV, against a bar of 0.40 and 1.71 for predicting no change", "least_change_taken_as_resolved": "0.8 eV"}}, "failed": {"a barrier's change between two metals on one substrate": "an error of 0.44 eV, against a bar of 0.40 and 0.38 for predicting no change", "work of separation": "an error in a change of 1.04 J/m², against a bar of 0.45 and 0.54 for predicting no change"}}, "known_limit": "Against measurements of liquid metals on crystals with a gap, this method's works of separation did worse than predicting no change. They are those of ideal, clean faces, and can be many times the measured ones, above all on diamond, SiC and nitrides.", "warnings": ["Nothing tests how far the two crystals would react in time, or whether this interface could be grown. Other faces, endings or oxygen contents can give very different values."], "caution": "Some of these results are doubtful; see the notes after them.", "substrate": {"formula": "AuBr", "space_group": "P4_2/ncm", "lattice_lengths_A": [4.184, 4.184, 12.564], "face": "(001)", "cells_in_the_ending": 1, "outer_planes_before_relaxing": "Br, Au₂ at 2.0 Å", "on_the_relaxed_bare_face": "each element's outermost atom lies at a depth of 0.0 Å for Br and 2.0 Å for Au", "hse06_gap_eV": 2.5, "r2scan_rvv10_gap_without_spin_orbit_coupling_eV": 1.82, "spin_orbit_coupling_included": true, "bare_ionisation_energy_eV": 5.8, "bare_electron_affinity_eV": 3.3}, "film": {"formula": "NiSb", "space_group": "P6_3/mmc", "lattice_lengths_A": [3.915, 3.915, 5.102], "face": "(10-11)", "cells_in_the_ending": 1, "outer_planes_before_relaxing": "Ni, NiSb at 1.3 Å, Sb at 1.6 Å, Ni at 2.8 Å", "on_the_relaxed_bare_face": "each element's outermost atom lies at a depth of 0.0 Å for Ni and 0.8 Å for Sb", "note": "The lattice lengths are the unstrained crystal's, and the bare levels the strained film's.", "bare_work_function_eV": 4.41}, "fit": "3 cells of NiSb(10-11) on 4 of AuBr(001), with [01-1-1] along [100], in 70.0 Å² and 108 atoms; the film is strained by +0.8% and −3.4% in the plane and +1.3% along its normal", "values": {"electron_barrier_eV": 1.33, "hole_barrier_eV": 1.17, "work_of_separation_J_per_m2": 0.58, "shortest_distance_across_A": 2.41, "interface_dipole_eV": -0.22}, "standard_errors": {}, "definitions": {"electron_barrier_eV": "The substrate's conduction edge less the Fermi level.", "hole_barrier_eV": "The Fermi level less the substrate's valence edge.", "work_of_separation_J_per_m2": "The energy to part the interface into two relaxed slabs, with the film still strained.", "shortest_distance_across_A": "The shortest distance between an atom of the substrate and one of the film.", "interface_dipole_eV": "How far joining raises the film's levels against the substrate's, from where a common vacuum level puts them."}, "search": ["the learned potential PET-MAD, with D3's dispersion, relaxed 32 placings of 2 pairs of endings, and has a work of separation of 0.68 J/m² for this one", "AuBr ends, before relaxing and in one cell of its face, in Br, Au₂ at 2.0 Å", "NiSb ends, before relaxing and in one cell of its face, in Ni, NiSb at 1.3 Å, Sb at 1.6 Å, Ni at 2.8 Å"], "other_endings": ["in the same DFT with NiSb ending in NiSb, Sb at 0.5 Å, Ni at 1.6 Å, NiSb at 2.9 Å, which ranks 0.30 J/m² behind: electron barrier 1.34 eV, hole barrier 1.17 eV, dipole +0.05 eV and work of separation 0.28 J/m², with a bare work function of 4.68 eV for NiSb and Sb–Br nearest across (its joined cell's furthest atom, of Ni, moved 0.26 Å)"], "bonding": "shortest distance across 2.41 Å (Ni–Br, the film's atom first); contacts within 1.17 times their covalent radii and 0.7 Å of both atoms' shortest: Ni–Br 4.3 per nm² at 2.41–2.45 Å", "structure": {"cell_A": [[8.367, 0.0, 0.0], [0.0, 8.367, 0.0], [0.0, 0.0, 44.8]], "symbols": "Br Au Au Br Br Au Au Br Br Au Au Br Br Au Au Br Br Au Au Br Br Au Au Br Br Au Au Br Br Au Au Br Br Au Au Br Br Au Au Br Br Au Au Br Br Au Au Br Sb Ni Sb Ni Sb Ni Sb Ni Sb Ni Sb Ni Sb Ni Sb Ni Sb Ni Sb Ni Sb Ni Sb Ni Sb Ni Sb Ni Sb Ni Sb Ni Sb Ni Sb Ni Sb Ni Sb Ni Sb Ni Sb Ni Sb Ni Sb Ni Sb Ni Sb Ni Sb Ni Sb Ni Sb Ni Sb Ni", "substrate_atoms": 48, "positions_from_the_learned_potential_A": [[0.0, 2.09, 6.65], [1.05, 1.04, 8.64], [3.14, 3.13, 8.65], [2.09, 8.36, 10.63], [0.0, 2.09, 12.93], [3.14, 1.05, 14.92], [1.05, 3.14, 14.92], [2.09, 0.0, 16.91], [8.31, 2.13, 19.21], [1.03, 1.06, 21.15], [3.16, 3.17, 21.16], [2.16, 0.05, 23.12], [0.0, 6.27, 6.65], [1.05, 5.22, 8.64], [3.14, 7.31, 8.65], [2.09, 4.18, 10.63], [0.0, 6.28, 12.93], [3.14, 5.23, 14.92], [1.05, 7.32, 14.92], [2.09, 4.18, 16.91], [0.03, 6.31, 19.14], [1.05, 5.2, 21.12], [3.16, 7.3, 21.14], [2.13, 4.17, 23.22], [4.19, 2.09, 6.65], [5.23, 1.04, 8.64], [7.32, 3.13, 8.65], [6.28, 8.36, 10.63], [4.18, 2.09, 12.93], [7.32, 1.05, 14.92], [5.23, 3.14, 14.92], [6.28, 0.0, 16.91], [4.18, 2.1, 19.18], [5.25, 1.07, 21.16], [7.33, 3.21, 21.25], [6.25, 0.04, 23.23], [4.19, 6.27, 6.65], [5.23, 5.22, 8.64], [7.32, 7.31, 8.65], [6.28, 4.18, 10.63], [4.18, 6.28, 12.93], [7.32, 5.23, 14.92], [5.23, 7.32, 14.92], [6.28, 4.18, 16.91], [4.23, 6.21, 19.2], [5.3, 5.23, 21.25], [7.29, 7.34, 21.12], [6.4, 4.32, 23.39], [8.16, 6.13, 38.15], [2.84, 0.81, 37.68], [0.36, 1.12, 37.69], [7.14, 7.9, 36.45], [2.75, 0.72, 35.21], [0.22, 0.98, 35.03], [0.44, 6.78, 34.83], [1.66, 2.42, 33.58], [0.07, 0.83, 32.41], [0.31, 6.65, 32.18], [3.35, 1.32, 31.94], [1.76, 8.1, 30.75], [0.18, 6.52, 29.53], [3.2, 1.17, 29.29], [0.66, 1.42, 29.12], [7.45, 8.19, 27.9], [3.1, 1.06, 26.62], [0.55, 1.28, 26.57], [0.78, 7.12, 26.15], [2.01, 2.81, 25.21], [2.58, 3.34, 38.15], [5.63, 6.39, 37.68], [3.15, 6.7, 37.69], [1.56, 5.11, 36.45], [5.54, 6.3, 35.21], [3.01, 6.55, 35.03], [3.23, 4.0, 34.83], [4.45, 8.0, 33.58], [2.85, 6.41, 32.41], [3.1, 3.86, 32.18], [6.13, 6.9, 31.94], [4.55, 5.31, 30.75], [2.96, 3.73, 29.55], [6.0, 6.76, 29.32], [3.45, 7.0, 29.12], [1.85, 5.42, 27.91], [5.86, 6.61, 26.68], [3.32, 6.89, 26.57], [3.61, 4.36, 26.31], [4.84, 8.34, 25.21], [5.37, 0.55, 38.15], [0.05, 3.6, 37.68], [5.94, 3.91, 37.69], [4.35, 2.32, 36.45], [8.33, 3.51, 35.21], [5.8, 3.77, 35.03], [6.02, 1.21, 34.83], [7.24, 5.21, 33.58], [5.64, 3.62, 32.41], [5.89, 1.07, 32.18], [0.56, 4.11, 31.94], [7.34, 2.52, 30.75], [5.76, 0.93, 29.55], [0.42, 3.97, 29.32], [6.24, 4.22, 29.16], [4.65, 2.62, 27.96], [0.28, 3.83, 26.68], [6.11, 4.08, 26.65], [6.39, 1.58, 26.3], [7.52, 5.49, 25.19]], "relaxed_positions_A": [[0.0, 2.09, 6.65], [1.05, 1.04, 8.64], [3.14, 3.13, 8.65], [2.09, 8.36, 10.63], [0.0, 2.09, 12.93], [3.14, 1.05, 14.92], [1.05, 3.14, 14.92], [2.09, 0.0, 16.91], [8.3, 2.14, 19.19], [1.01, 1.08, 21.13], [3.16, 3.19, 21.12], [2.16, 0.06, 23.07], [0.0, 6.27, 6.65], [1.05, 5.22, 8.64], [3.14, 7.31, 8.65], [2.09, 4.18, 10.63], [0.0, 6.28, 12.93], [3.14, 5.23, 14.92], [1.05, 7.32, 14.92], [2.09, 4.18, 16.91], [0.02, 6.31, 19.14], [1.05, 5.19, 21.12], [3.17, 7.29, 21.12], [2.16, 4.18, 23.2], [4.19, 2.09, 6.65], [5.23, 1.04, 8.64], [7.32, 3.13, 8.65], [6.28, 8.36, 10.63], [4.18, 2.09, 12.93], [7.32, 1.05, 14.92], [5.23, 3.14, 14.92], [6.28, 0.0, 16.91], [4.17, 2.09, 19.14], [5.27, 1.08, 21.13], [7.29, 3.23, 21.25], [6.25, 0.08, 23.21], [4.19, 6.27, 6.65], [5.23, 5.22, 8.64], [7.32, 7.31, 8.65], [6.28, 4.18, 10.63], [4.18, 6.28, 12.93], [7.32, 5.23, 14.92], [5.23, 7.32, 14.92], [6.28, 4.18, 16.91], [4.23, 6.21, 19.18], [5.31, 5.21, 21.24], [7.27, 7.34, 21.13], [6.38, 4.31, 23.44], [8.14, 6.11, 38.17], [2.83, 0.79, 37.7], [0.35, 1.1, 37.72], [7.12, 7.88, 36.47], [2.74, 0.7, 35.24], [0.2, 0.96, 35.05], [0.43, 6.77, 34.86], [1.64, 2.4, 33.61], [0.05, 0.81, 32.43], [0.3, 6.63, 32.2], [3.33, 1.3, 31.97], [1.75, 8.08, 30.77], [0.18, 6.51, 29.52], [3.19, 1.15, 29.28], [0.65, 1.4, 29.15], [7.45, 8.19, 27.92], [3.09, 1.06, 26.58], [0.56, 1.29, 26.62], [0.8, 7.13, 26.16], [2.02, 2.83, 25.23], [2.57, 3.32, 38.17], [5.61, 6.37, 37.7], [3.13, 6.68, 37.72], [1.55, 5.09, 36.47], [5.53, 6.28, 35.24], [2.99, 6.53, 35.05], [3.22, 3.98, 34.86], [4.43, 7.98, 33.61], [2.84, 6.39, 32.43], [3.09, 3.84, 32.2], [6.12, 6.88, 31.97], [4.54, 5.29, 30.77], [2.96, 3.72, 29.54], [5.99, 6.74, 29.32], [3.43, 6.98, 29.15], [1.85, 5.42, 27.92], [5.87, 6.62, 26.65], [3.33, 6.9, 26.62], [3.63, 4.38, 26.3], [4.86, 8.35, 25.22], [5.36, 0.53, 38.17], [0.04, 3.58, 37.7], [5.92, 3.89, 37.72], [4.34, 2.3, 36.47], [8.31, 3.49, 35.24], [5.78, 3.75, 35.05], [6.01, 1.19, 34.86], [7.22, 5.19, 33.61], [5.63, 3.6, 32.43], [5.87, 1.05, 32.2], [0.54, 4.09, 31.97], [7.33, 2.5, 30.77], [5.75, 0.92, 29.54], [0.41, 3.95, 29.32], [6.23, 4.2, 29.19], [4.65, 2.62, 27.96], [0.28, 3.83, 26.65], [6.13, 4.09, 26.69], [6.41, 1.59, 26.3], [7.54, 5.5, 25.19]], "largest_force_eV_per_A": 0.017}, "notes_on_the_results": {"warnings": ["The calculated cell of AuBr differs in shape from its measured one by over 5%, so the fit and the strains may not be the real crystal's."]}, "run_times": ["structure search with the learned potential PET-MAD and D3 (108 atoms): 140 s on 16 vCPUs (AMD EPYC).", "r²SCAN+rVV10 potentials and edges of a bulk crystal in our DFT code (8 atoms): 5 s on 16 vCPUs (AMD EPYC).", "HSE06 band edges of a bulk crystal in our DFT code (8 atoms): 9 s on 16 vCPUs (AMD EPYC).", "r²SCAN+rVV10 relaxation of a slab in our DFT code, 5 runs (48 to 108 atoms): 52 to 606 s each on 16 vCPUs (Intel Xeon).", "r²SCAN+rVV10 single point of a slab in our DFT code, 5 runs (48 to 108 atoms): 49 to 522 s each on 16 vCPUs (AMD EPYC, Intel Xeon)."]}